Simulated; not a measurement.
{"formula": "InSiSe3", "space_group": "C2/m", "property": "point defect", "of": {"defect": "Br on Se's site", "site": ["Se", "4i", 0.3118, 0, 0.3888]}, "method": {"name": "HSE06 supercell at one k-point, with the atoms held where r²SCAN+rVV10 left them after a search in PBEsol, and corrected for its size", "program": "VASP 6.6.1, with our DFT code for the band gap and the permittivities, our DFT code for the step to the valence-band top, and pydefect 0.10.1 for the correction", "known_error": "Twenty donors' levels were 0.13 eV from measured ones on average, but the eight deeper than 0.1 eV were 0.3 off and the worst 1.2. Any check of this hybrid's levels against measurement, here or in the notes, used r²SCAN's step from the supercell's highest filled level to the valence-band top. None was repeated with the hybrid's own step, which is used here. That step is calculated in our DFT code, and is taken to be the same in VASP."}, "notes": ["Only the nearest neighbours are listed, so longer bonds may be left out."], "caution": "The crystal's structure or ground state is in some doubt; see the notes after the results.", "values": {"host_band_gap_eV": 1.25, "stable_charges": [1, -1], "transition_levels": [{"charges": "+1/-1", "above_valence_band_eV": 1.06, "below_conduction_band_eV": 0.2}]}, "structure": {"cell": {"a": 13.063, "b": 3.724, "c": 10.424, "beta": 91.78}, "sites": [["In", "4i", 0.0912, 0, 0.4362], ["Si", "4i", 0.403, 0, 0.2054], ["Se", "4i", 0.1432, 0, 0.9197], ["Se", "4i", 0.3118, 0, 0.3888], ["Se", "4i", 0.4239, 0, 0.7574]], "relaxed_in": "r²SCAN+rVV10", "starting_structure": "a calculated one from the Alexandria database"}, "ground_state": {"method": "r²SCAN+rVV10", "program": "our DFT code", "energy_above_hull_meV_per_atom": 112, "magnetic_order": "none"}, "notes_on_the_results": {"notes": ["Charges from +1 to −1 were calculated, in a supercell of 50 atoms whose images lie 10.4 Å apart. There, at one mean-value k-point, away from Γ, VASP relaxed twelve defect structures with PBEsol, and then, with r²SCAN+rVV10, the best at each charge that the defect held. A relaxation stops, often at its first step in the second functional, once it is predicted to gain under 4 meV more in the first or 8 meV in the second, and that gain is counted. One that runs out of steps may have up to 50 meV left. The size correction (after Kumagai and Oba) uses a static permittivity of 8.6 to 19.3 by axis. Of three sites it is on the one that is lowest at a charge of +1, by 0.11 and 0.43 eV in PBEsol. Its other charges were started only there, and on another site its levels may differ.", "VASP then ran HSE06 on two of the defect's structures and on the perfect cell, with the atoms held. Those are the states that were stable in r²SCAN or might become so, and the hybrid hasn't tested any other charge. The valence-band top is the perfect cell's highest level, moved by HSE06's own step from its k-point to the true top, and the gap of 1.3 eV is HSE06's by our DFT code. The step from the perfect cell's highest filled level to the valence-band top is 0.39 eV, by two HSE06 runs in our DFT code on r²SCAN+rVV10's structures: the perfect supercell at its one k-point, and the crystal's own cell on a k-mesh. Having only one k-point shifts that level, usually downwards through the exact exchange, and counting the step from it cancels that error.", "As the Fermi level rises through the gap, the defect's charge goes from +1 to −1. (+1/−1) lies 1.06 eV above the valence-band top and 0.20 eV below the conduction-band bottom. It takes more than one electron at once (negative U), and there the charge 0 lies 0.18 eV higher by a hydrogen-like estimate.", "Counting from the valence-band top, the study from r²SCAN+rVV10's energies, in the same gap, has (+1/−1) at 0.97 eV.", "At a charge of +1, it has 1 Si at 2.29 Å, where Se had 1 Si at 2.28 Å, and lies 0.3 Å off the site. At a charge of −1, it has 3 In at 2.75 to 3.03 Å, where Se had 1 Si at 2.28 Å and 3 In at 2.87 to 2.94 Å (of which 1 Si is now 3.88 Å away), and one Si atom has moved 1.6 Å away from the defect's site.", "At a charge of −1 the extra electrons spread widely from each of the search's usual starting structures that settled in PBEsol, whose conduction band lies too low. So three distorted starting structures were relaxed again at a k-point where that band lies 0.48 eV higher. The lowest structure that kept those electrons localised was relaxed in r²SCAN+rVV10 at the usual k-point, and kept them there too.", "The remaining notes are on the crystal's structure and ground state.", "The crystal lies 112 meV per atom above another structure of this formula, one built by analogy with a form of InSiTe₃, in space group P-31m.", "At its size, the gap in r²SCAN+rVV10 is typically 20 to 40% too narrow, by our tests, and can be under half the real one."]}, "run_times": {"this_property": ["Our DFT code, r²SCAN single point, 2 runs (10 atoms): 14 s (40 k-points) and 23 s (160 k-points) on 4 vCPUs (AMD EPYC).", "Our DFT code, r²SCAN single point with band energies (10 atoms, 40 k-points, bands at 100 k-points): 13 s on 16 vCPUs (AMD EPYC).", "Our DFT code, r²SCAN single point with band energies, 2 runs (10 atoms, 40 k-points): 21 s (bands at 54 k-points) and 25 s (bands at 50 k-points) on 4 vCPUs (AMD EPYC).", "Our DFT code, HSE06 single point with band energies (10 atoms, 80 k-points, bands at 4 k-points): 3.2 min on 16 vCPUs (AMD EPYC).", "Our DFT code, r²SCAN single point with band energies (10 atoms, 96 k-points, bands at 4 k-points): 28 s on 4 vCPUs (Intel Xeon).", "Our DFT code, r²SCAN DFPT Γ-point phonons, permittivity and Born charges with their ground state (10 atoms, 96 k-points, further k-points of its own for the field's response): 44 s on 16 vCPUs (AMD EPYC).", "pydefect, finite-size charge corrections, 14 runs: 2 to 3 s each on 4 vCPUs (AMD EPYC), summing to 33 s.", "Our DFT code, HSE06 single point of the perfect supercell for the step to the valence-band top (50 atoms, 1 k-point): 13 s on 16 vCPUs (Intel Xeon).", "Our DFT code, HSE06 single point with band edges for the step to the valence-band top (10 atoms, 84 k-points): 24 s on 16 vCPUs (Intel Xeon).", "Its runs, timed or not, include those on the perfect crystal, and the semilocal search for the defect's structures."]}}